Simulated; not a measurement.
{"material": "amorphous Ge₀.₈Si₀.₂O₂ on GaN", "family": "amorphous insulators on GaN and silicon carbide", "design": {"channel": "GaN", "host": "Ge", "guest": "Si", "share": 0.2, "nitrogen": 0}, "what": "one periodic stack of amorphous Ge₀.₈Si₀.₂O₂ and GaN(0001), with two interfaces", "formula": "Ga120Ge32H18N120O89Si8", "method": "Quenched from the melt with the learned potential PET-MAD, and partly relaxed in r²SCAN with the channel's inner planes held. The barriers use this stack's line-up, HSE06 edges for the channel, and dielectric-dependent PBE0 edges for the vibrating glass. The channel is two mirrored halves, whose backs are capped with hydrogen and face each other across a gap.", "check_against_measurements": {"summary": "Barriers for holes were compared with 18 photoemission values from three groups, mostly of simple oxides on GaN. A change of insulator within one group's values was 0.63 eV off, against 1.03 eV for predicting no change, but among the metal oxides alone it was hardly better than predicting no change. Barriers for electrons failed the same check (1.6 eV off, no better than no change), and oxynitrides, the interface's own dipole and the other properties are unchecked.", "properties": {"barrier for holes": {"bar": "missed, with an error in a change of 0.63 eV, where 0.5 was allowed and predicting no change gives 1.03", "least_change_taken_as_resolved": "0.65 eV"}}, "failed": {"barrier for electrons": "an error in a change of 1.63 eV, against a bar of 0.50 and 1.60 for predicting no change"}}, "known_limit": "Against 12 measured cases on GaN and SiC, ten of this method's conduction edges were within about 0.8 eV, as often high as low. MgO's was about 3 eV too low, and that of an oxide of Al and Ti 1.5 eV too high. So a change in the barrier for electrons between insulators was no better than predicting none.", "caveats": ["By our own rule, a cell is partly crystallised if its cations' strongest Bragg peak is over half a perfect crystal's. Glassy ones have 0.15 to 0.4 of it, and some lie between.", "The hybrid's gaps of these glasses can miss those of real films by about 2 eV either way. Silica's is 9.9 eV against a measured 8.9 (Afanas'ev and Stesmans, 2000), and MgO's barriers on GaN are 2.3 eV for holes and 0.1 for electrons, against a measured 1.2 and 2.8 (Supardan and colleagues, 2019)."], "quench_ps": 13.8, "partly_crystallised": false, "strongest_bragg_peak_of_the_cations": 0.191, "barriers_ev": {"electrons": 0.916, "holes": 3.067}, "r2scan_gap_at_one_k_point_ev": 2.124, "largest_force_left_ev_angstrom": 0.047, "structure_from_learned_potential": {"lattice_angstrom": [[9.567, 5.524, 0.0], [-9.567, 5.524, 0.0], [0.0, 0.0, 48.987]], "sites_fractional": [["Ga", 0.0016, 0.5032, 0.5755], ["Ga", 0.1704, 0.8349, 0.5749], ["Ga", 0.9989, 0.9998, 0.5698], ["Ga", 0.1627, 0.342, 0.5724], ["Ga", 0.321, 0.6538, 0.5737], ["Ga", 0.3323, 0.1668, 0.5702], ["Ga", 0.491, 0.4947, 0.5738], ["Ga", 0.6624, 0.8298, 0.5716], ["Ga", 0.5008, 0.0026, 0.5712], ["Ga", 0.6689, 0.3416, 0.5734], ["Ga", 0.8332, 0.6708, 0.5719], ["Ga", 0.8333, 0.1716, 0.5719], ["N", 0.1652, 0.6707, 0.5602], ["N", 0.3321, 0.0003, 0.5589], ["N", 0.1642, 0.168, 0.5593], ["N", 0.3348, 0.4994, 0.5572], ["N", 0.4947, 0.8291, 0.561], ["N", 0.4981, 0.3329, 0.5599], ["N", 0.6621, 0.6631, 0.5603], ["N", 0.8297, 0.9988, 0.56], ["N", 0.6666, 0.1718, 0.5597], ["N", 0.8347, 0.505, 0.5592], ["N", 0.0031, 0.8347, 0.56], ["N", 0.9963, 0.3369, 0.5587], ["Ga", 0.166, 0.6666, 0.5206], ["Ga", 0.3324, 0.9991, 0.5195], ["Ga", 0.1669, 0.168, 0.5194], ["Ga", 0.3338, 0.5002, 0.5191], ["Ga", 0.498, 0.8315, 0.5203], ["Ga", 0.5006, 0.3342, 0.5199], ["Ga", 0.6654, 0.6649, 0.52], ["Ga", 0.8326, 0.0003, 0.5195], ["Ga", 0.667, 0.1684, 0.5199], ["Ga", 0.8343, 0.5003, 0.5201], ["Ga", 0.0012, 0.8325, 0.5198], ["Ga", 0.0003, 0.3351, 0.5198], ["N", 0.0, 0.5, 0.5067], ["N", 0.1667, 0.8333, 0.5067], ["N", 0.0, 0.0, 0.5067], ["N", 0.1667, 0.3333, 0.5067], ["N", 0.3333, 0.6667, 0.5067], ["N", 0.3333, 0.1667, 0.5067], ["N", 0.5, 0.5, 0.5067], ["N", 0.6667, 0.8333, 0.5067], ["N", 0.5, 0.0, 0.5067], ["N", 0.6667, 0.3333, 0.5067], ["N", 0.8333, 0.6667, 0.5067], ["N", 0.8333, 0.1667, 0.5067], ["Ga", 0.0, 0.5, 0.4667], ["Ga", 0.1667, 0.8333, 0.4667], ["Ga", 0.0, 0.0, 0.4667], ["Ga", 0.1667, 0.3333, 0.4667], ["Ga", 0.3333, 0.6667, 0.4667], ["Ga", 0.3333, 0.1667, 0.4667], ["Ga", 0.5, 0.5, 0.4667], ["Ga", 0.6667, 0.8333, 0.4667], ["Ga", 0.5, 0.0, 0.4667], ["Ga", 0.6667, 0.3333, 0.4667], ["Ga", 0.8333, 0.6667, 0.4667], ["Ga", 0.8333, 0.1667, 0.4667], ["N", 0.1667, 0.6667, 0.4537], ["N", 0.3333, 1.0, 0.4537], ["N", 0.1667, 0.1667, 0.4537], ["N", 0.3333, 0.5, 0.4537], ["N", 0.5, 0.8333, 0.4537], ["N", 0.5, 0.3333, 0.4537], ["N", 0.6667, 0.6667, 0.4537], ["N", 0.8333, 1.0, 0.4537], ["N", 0.6667, 0.1667, 0.4537], ["N", 0.8333, 0.5, 0.4537], ["N", 0.0, 0.8333, 0.4537], ["N", 1.0, 0.3333, 0.4537], ["Ga", 0.1667, 0.6667, 0.4137], ["Ga", 0.3333, 1.0, 0.4137], ["Ga", 0.1667, 0.1667, 0.4137], ["Ga", 0.3333, 0.5, 0.4137], ["Ga", 0.5, 0.8333, 0.4137], ["Ga", 0.5, 0.3333, 0.4137], ["Ga", 0.6667, 0.6667, 0.4137], ["Ga", 0.8333, 1.0, 0.4137], ["Ga", 0.6667, 0.1667, 0.4137], ["Ga", 0.8333, 0.5, 0.4137], ["Ga", 0.0, 0.8333, 0.4137], ["Ga", 1.0, 0.3333, 0.4137], ["N", 0.0, 0.5, 0.4006], ["N", 0.1667, 0.8333, 0.4006], ["N", 0.0, 0.0, 0.4006], ["N", 0.1667, 0.3333, 0.4006], ["N", 0.3333, 0.6667, 0.4006], ["N", 0.3333, 0.1667, 0.4006], ["N", 0.5, 0.5, 0.4006], ["N", 0.6667, 0.8333, 0.4006], ["N", 0.5, 0.0, 0.4006], ["N", 0.6667, 0.3333, 0.4006], ["N", 0.8333, 0.6667, 0.4006], ["N", 0.8333, 0.1667, 0.4006], ["Ga", 0.0, 0.5, 0.3607], ["Ga", 0.1667, 0.8333, 0.3607], ["Ga", 0.0, 0.0, 0.3607], ["Ga", 0.1667, 0.3333, 0.3607], ["Ga", 0.3333, 0.6667, 0.3607], ["Ga", 0.3333, 0.1667, 0.3607], ["Ga", 0.5, 0.5, 0.3607], ["Ga", 0.6667, 0.8333, 0.3607], ["Ga", 0.5, 0.0, 0.3607], ["Ga", 0.6667, 0.3333, 0.3607], ["Ga", 0.8333, 0.6667, 0.3607], ["Ga", 0.8333, 0.1667, 0.3607], ["N", 0.1667, 0.6667, 0.3476], ["N", 0.3333, 1.0, 0.3476], ["N", 0.1667, 0.1667, 0.3476], ["N", 0.3333, 0.5, 0.3476], ["N", 0.5, 0.8333, 0.3476], ["N", 0.5, 0.3333, 0.3476], ["N", 0.6667, 0.6667, 0.3476], ["N", 0.8333, 1.0, 0.3476], ["N", 0.6667, 0.1667, 0.3476], ["N", 0.8333, 0.5, 0.3476], ["N", 0.0, 0.8333, 0.3476], ["N", 1.0, 0.3333, 0.3476], ["H", 0.3333, 1.0, 0.3268], ["H", 0.1667, 0.1667, 0.3268], ["H", 0.3333, 0.5, 0.3268], ["H", 0.5, 0.8333, 0.3268], ["H", 0.6667, 0.6667, 0.3268], ["H", 0.6667, 0.1667, 0.3268], ["H", 0.8333, 0.5, 0.3268], ["H", 0.0, 0.8333, 0.3268], ["H", 1.0, 0.3333, 0.3268], ["Ga", 0.0152, 0.5022, 0.9959], ["Ga", 0.1757, 0.8413, 0.9981], ["Ga", 0.0009, 0.9964, 0.9983], ["Ga", 0.1719, 0.3333, 0.9992], ["Ga", 0.34, 0.6686, 0.0002], ["Ga", 0.3356, 0.1706, 0.0026], ["Ga", 0.5044, 0.5021, 0.0021], ["Ga", 0.6683, 0.8335, 0.0011], ["Ga", 0.5041, 0.0001, 0.0023], ["Ga", 0.666, 0.3327, 0.9974], ["Ga", 0.838, 0.6699, 0.0011], ["Ga", 0.8384, 0.1678, 0.9991], ["N", 0.1724, 0.6718, 0.0117], ["N", 0.339, 0.0047, 0.0139], ["N", 0.1641, 0.166, 0.0131], ["N", 0.3341, 0.4984, 0.0136], ["N", 0.5035, 0.8326, 0.0142], ["N", 0.5066, 0.3364, 0.0141], ["N", 0.6707, 0.6699, 0.0151], ["N", 0.8357, 0.9992, 0.0125], ["N", 0.672, 0.1692, 0.0124], ["N", 0.8414, 0.499, 0.0098], ["N", 0.0081, 0.8353, 0.0128], ["N", 0.0062, 0.3352, 0.0121], ["Ga", 0.1667, 0.6673, 0.0518], ["Ga", 0.3333, 0.9998, 0.0532], ["Ga", 0.1654, 0.1667, 0.0528], ["Ga", 0.3329, 0.4994, 0.053], ["Ga", 0.5004, 0.8325, 0.0535], ["Ga", 0.5018, 0.334, 0.0533], ["Ga", 0.6673, 0.6674, 0.0538], ["Ga", 0.834, 0.9999, 0.0524], ["Ga", 0.668, 0.1678, 0.0524], ["Ga", 0.8349, 0.4993, 0.0513], ["Ga", 0.0018, 0.8342, 0.0524], ["Ga", 0.0012, 0.3343, 0.0521], ["N", 0.0, 0.5, 0.0661], ["N", 0.1667, 0.8333, 0.0661], ["N", 0.0, 0.0, 0.0661], ["N", 0.1667, 0.3333, 0.0661], ["N", 0.3333, 0.6667, 0.0661], ["N", 0.3333, 0.1667, 0.0661], ["N", 0.5, 0.5, 0.0661], ["N", 0.6667, 0.8333, 0.0661], ["N", 0.5, 0.0, 0.0661], ["N", 0.6667, 0.3333, 0.0661], ["N", 0.8333, 0.6667, 0.0661], ["N", 0.8333, 0.1667, 0.0661], ["Ga", 0.0, 0.5, 0.106], ["Ga", 0.1667, 0.8333, 0.106], ["Ga", 0.0, 0.0, 0.106], ["Ga", 0.1667, 0.3333, 0.106], ["Ga", 0.3333, 0.6667, 0.106], ["Ga", 0.3333, 0.1667, 0.106], ["Ga", 0.5, 0.5, 0.106], ["Ga", 0.6667, 0.8333, 0.106], ["Ga", 0.5, 0.0, 0.106], ["Ga", 0.6667, 0.3333, 0.106], ["Ga", 0.8333, 0.6667, 0.106], ["Ga", 0.8333, 0.1667, 0.106], ["N", 0.1667, 0.6667, 0.1191], ["N", 0.3333, 1.0, 0.1191], ["N", 0.1667, 0.1667, 0.1191], ["N", 0.3333, 0.5, 0.1191], ["N", 0.5, 0.8333, 0.1191], ["N", 0.5, 0.3333, 0.1191], ["N", 0.6667, 0.6667, 0.1191], ["N", 0.8333, 1.0, 0.1191], ["N", 0.6667, 0.1667, 0.1191], ["N", 0.8333, 0.5, 0.1191], ["N", 0.0, 0.8333, 0.1191], ["N", 1.0, 0.3333, 0.1191], ["Ga", 0.1667, 0.6667, 0.1591], ["Ga", 0.3333, 1.0, 0.1591], ["Ga", 0.1667, 0.1667, 0.1591], ["Ga", 0.3333, 0.5, 0.1591], ["Ga", 0.5, 0.8333, 0.1591], ["Ga", 0.5, 0.3333, 0.1591], ["Ga", 0.6667, 0.6667, 0.1591], ["Ga", 0.8333, 1.0, 0.1591], ["Ga", 0.6667, 0.1667, 0.1591], ["Ga", 0.8333, 0.5, 0.1591], ["Ga", 0.0, 0.8333, 0.1591], ["Ga", 1.0, 0.3333, 0.1591], ["N", 0.0, 0.5, 0.1721], ["N", 0.1667, 0.8333, 0.1721], ["N", 0.0, 0.0, 0.1721], ["N", 0.1667, 0.3333, 0.1721], ["N", 0.3333, 0.6667, 0.1721], ["N", 0.3333, 0.1667, 0.1721], ["N", 0.5, 0.5, 0.1721], ["N", 0.6667, 0.8333, 0.1721], ["N", 0.5, 0.0, 0.1721], ["N", 0.6667, 0.3333, 0.1721], ["N", 0.8333, 0.6667, 0.1721], ["N", 0.8333, 0.1667, 0.1721], ["Ga", 0.0, 0.5, 0.2121], ["Ga", 0.1667, 0.8333, 0.2121], ["Ga", 0.0, 0.0, 0.2121], ["Ga", 0.1667, 0.3333, 0.2121], ["Ga", 0.3333, 0.6667, 0.2121], ["Ga", 0.3333, 0.1667, 0.2121], ["Ga", 0.5, 0.5, 0.2121], ["Ga", 0.6667, 0.8333, 0.2121], ["Ga", 0.5, 0.0, 0.2121], ["Ga", 0.6667, 0.3333, 0.2121], ["Ga", 0.8333, 0.6667, 0.2121], ["Ga", 0.8333, 0.1667, 0.2121], ["N", 0.1667, 0.6667, 0.2251], ["N", 0.3333, 1.0, 0.2251], ["N", 0.1667, 0.1667, 0.2251], ["N", 0.3333, 0.5, 0.2251], ["N", 0.5, 0.8333, 0.2251], ["N", 0.5, 0.3333, 0.2251], ["N", 0.6667, 0.6667, 0.2251], ["N", 0.8333, 1.0, 0.2251], ["N", 0.6667, 0.1667, 0.2251], ["N", 0.8333, 0.5, 0.2251], ["N", 0.0, 0.8333, 0.2251], ["N", 1.0, 0.3333, 0.2251], ["H", 0.3333, 1.0, 0.246], ["H", 0.1667, 0.1667, 0.246], ["H", 0.3333, 0.5, 0.246], ["H", 0.5, 0.8333, 0.246], ["H", 0.6667, 0.6667, 0.246], ["H", 0.6667, 0.1667, 0.246], ["H", 0.8333, 0.5, 0.246], ["H", 0.0, 0.8333, 0.246], ["H", 1.0, 0.3333, 0.246], ["Ge", 0.5408, 0.7664, 0.6361], ["O", 0.8517, 0.4776, 0.7128], ["Si", 0.2241, 0.5188, 0.9477], ["O", 0.1387, 0.7017, 0.7188], ["O", 0.1564, 0.1558, 0.6583], ["O", 0.9303, 0.7522, 0.7378], ["O", 0.5273, 0.1687, 0.8082], ["O", 0.5438, 0.7481, 0.912], ["O", 0.6804, 0.6417, 0.9224], ["O", 0.4384, 0.9931, 0.8547], ["O", 0.9057, 0.2956, 0.9113], ["O", 0.1685, 0.286, 0.6098], ["Ge", 0.6535, 0.1589, 0.7894], ["O", 0.1688, 0.1404, 0.9169], ["O", 0.8304, 0.0069, 0.6476], ["Ge", 0.0083, 0.9936, 0.9269], ["Si", 0.5528, 0.8902, 0.6916], ["Ge", 0.827, 0.1355, 0.9296], ["O", 0.7927, 0.8826, 0.7618], ["Ge", 0.535, 0.8607, 0.9364], ["O", 0.6829, 0.8309, 0.6112], ["O", 0.5854, 0.3025, 0.6873], ["O", 0.3891, 0.7238, 0.8666], ["O", 0.2617, 0.4554, 0.653], ["O", 0.5341, 0.7067, 0.7917], ["Ge", 0.5423, 0.2627, 0.9321], ["O", 0.5062, 0.021, 0.6084], ["Ge", 0.771, 0.9519, 0.7923], ["O", 0.988, 0.2638, 0.8421], ["O", 0.2111, 0.8803, 0.9614], ["O", 0.5879, 0.0482, 0.6987], ["O", 0.96, 0.5346, 0.7633], ["Ge", 0.8744, 0.3535, 0.7625], ["Ge", 0.1365, 0.2998, 0.6692], ["O", 0.4134, 0.0862, 0.9278], ["O", 0.4334, 0.4178, 0.7884], ["Ge", 0.8571, 0.7684, 0.7681], ["O", 0.8352, 0.702, 0.6111], ["O", 0.0808, 0.4994, 0.9606], ["O", 0.7175, 0.6045, 0.7775], ["Ge", 0.3678, 0.6921, 0.7918], ["O", 0.0295, 0.0356, 0.8394], ["O", 0.9715, 0.5444, 0.6104], ["O", 0.4294, 0.476, 0.6093], ["Ge", 0.7306, 0.4698, 0.6887], ["O", 0.3536, 0.6508, 0.963], ["O", 0.4389, 0.506, 0.8762], ["Ge", 0.7054, 0.7327, 0.6817], ["O", 0.6373, 0.9935, 0.7908], ["O", 0.6485, 0.0318, 0.924], ["O", 0.9758, 0.2858, 0.6626], ["Ge", 0.5416, 0.1705, 0.8449], ["O", 0.8854, 0.0326, 0.9137], ["Ge", 0.8935, 0.35, 0.8365], ["O", 0.9293, 0.4701, 0.8693], ["O", 0.1823, 0.7661, 0.8576], ["Ge", 0.2845, 0.6947, 0.7304], ["O", 0.2067, 0.8566, 0.6126], ["Si", 0.3465, 0.8221, 0.8499], ["Si", 0.2707, 0.3739, 0.7889], ["Ge", 0.822, 0.5345, 0.6233], ["O", 0.2559, 0.5268, 0.9148], ["O", 0.8605, 0.8028, 0.6621], ["O", 0.9894, 0.8412, 0.7933], ["O", 0.6747, 0.8526, 0.6994], ["Ge", 0.8409, 0.4046, 0.9031], ["O", 0.1915, 0.268, 0.8137], ["O", 0.4822, 0.9552, 0.9657], ["Ge", 0.8307, 0.6663, 0.9073], ["O", 0.8343, 0.2925, 0.7985], ["O", 0.6692, 0.4024, 0.6085], ["O", 0.8152, 0.7075, 0.9661], ["O", 0.0078, 0.9886, 0.6104], ["Ge", 0.8397, 0.1676, 0.6413], ["O", 0.4972, 0.2913, 0.8575], ["Ge", 0.5773, 0.5746, 0.7987], ["O", 0.352, 0.7903, 0.8175], ["Si", 0.2972, 0.4894, 0.6205], ["O", 0.0199, 0.0022, 0.9618], ["O", 0.6851, 0.5922, 0.7011], ["O", 0.7226, 0.2292, 0.8484], ["O", 0.5753, 0.6577, 0.6563], ["O", 0.3867, 0.6768, 0.6184], ["O", 0.1519, 0.2778, 0.7038], ["Ge", 0.8494, 0.8708, 0.6302], ["O", 0.341, 0.7678, 0.7627], ["Ge", 0.0151, 0.6375, 0.8492], ["O", 0.4003, 0.0592, 0.658], ["O", 0.693, 0.2378, 0.7566], ["Ge", 0.9709, 0.6212, 0.7323], ["O", 0.3678, 0.833, 0.9242], ["O", 0.2014, 0.2921, 0.7606], ["O", 0.645, 0.8117, 0.9611], ["Ge", 0.9374, 0.8657, 0.8262], ["O", 0.6541, 0.3143, 0.9601], ["O", 0.9651, 0.2976, 0.7421], ["Si", 0.0328, 0.1688, 0.8239], ["O", 0.9081, 0.5687, 0.9185], ["O", 0.7689, 0.844, 0.8195], ["Ge", 0.4042, 0.6261, 0.8933], ["Ge", 0.1651, 0.1415, 0.6236], ["O", 0.87, 0.2103, 0.6075], ["O", 0.2499, 0.5107, 0.7926], ["Ge", 0.2874, 0.2615, 0.94], ["Ge", 0.5694, 0.4752, 0.8637], ["O", 0.3429, 0.1992, 0.9665], ["O", 0.8742, 0.1755, 0.9632], ["O", 0.9693, 0.84, 0.9079], ["O", 0.447, 0.3469, 0.9221], ["O", 0.6202, 0.5554, 0.8315], ["Si", 0.6644, 0.669, 0.9539], ["O", 0.9295, 0.1087, 0.7974], ["O", 0.9328, 0.7373, 0.8473], ["O", 0.5317, 0.8842, 0.6582], ["O", 0.9892, 0.5236, 0.8219], ["O", 0.1891, 0.5001, 0.5983], ["Ge", 0.5693, 0.1493, 0.673], ["Ge", 0.1397, 0.35, 0.7342], ["O", 0.3111, 0.134, 0.6103], ["O", 0.409, 0.7801, 0.7058], ["O", 0.2195, 0.3654, 0.9579], ["O", 0.6589, 0.3039, 0.9039], ["O", 0.2563, 0.5266, 0.7301], ["Si", 0.354, 0.9415, 0.9446], ["Ge", 0.3585, 0.0015, 0.6242], ["O", 0.7375, 0.559, 0.8783], ["O", 0.8222, 0.5313, 0.6585], ["O", 0.5318, 0.5324, 0.9658], ["O", 0.7052, 0.1998, 0.6501]]}, "structure_after_r2scan": {"lattice_angstrom": [[9.567, 5.524, 0.0], [-9.567, 5.524, 0.0], [0.0, 0.0, 48.987]], "sites_fractional": [["Ga", 0.0029, 0.5026, 0.5756], ["Ga", 0.1704, 0.8339, 0.575], ["Ga", 0.9987, 0.9991, 0.5703], ["Ga", 0.1621, 0.3407, 0.5724], ["Ga", 0.322, 0.6528, 0.5742], ["Ga", 0.3324, 0.1661, 0.5706], ["Ga", 0.4915, 0.4939, 0.5738], ["Ga", 0.6629, 0.8294, 0.5716], ["Ga", 0.5008, 0.0014, 0.5713], ["Ga", 0.6693, 0.3411, 0.5735], ["Ga", 0.8334, 0.6698, 0.5722], ["Ga", 0.8331, 0.1698, 0.572], ["N", 0.1665, 0.67, 0.5604], ["N", 0.3322, 0.9998, 0.5592], ["N", 0.1644, 0.167, 0.5597], ["N", 0.3349, 0.4986, 0.5573], ["N", 0.4952, 0.8284, 0.5611], ["N", 0.4983, 0.332, 0.56], ["N", 0.6627, 0.6627, 0.5604], ["N", 0.8302, 0.9976, 0.5599], ["N", 0.6669, 0.1711, 0.56], ["N", 0.8353, 0.5049, 0.5594], ["N", 0.0032, 0.8343, 0.5603], ["N", 0.9958, 0.3356, 0.5588], ["Ga", 0.1663, 0.6666, 0.5206], ["Ga", 0.3324, 0.9992, 0.5195], ["Ga", 0.1668, 0.1678, 0.5195], ["Ga", 0.3338, 0.5003, 0.519], ["Ga", 0.4981, 0.8314, 0.5203], ["Ga", 0.5005, 0.3341, 0.5199], ["Ga", 0.6655, 0.6649, 0.52], ["Ga", 0.8327, 0.0001, 0.5195], ["Ga", 0.6671, 0.1683, 0.52], ["Ga", 0.8344, 0.5004, 0.5201], ["Ga", 0.0011, 0.8325, 0.5199], ["Ga", 0.0001, 0.335, 0.5197], ["N", 0.0, 0.5, 0.5067], ["N", 0.1667, 0.8333, 0.5067], ["N", 0.0, 0.0, 0.5067], ["N", 0.1667, 0.3333, 0.5067], ["N", 0.3333, 0.6667, 0.5067], ["N", 0.3333, 0.1667, 0.5067], ["N", 0.5, 0.5, 0.5067], ["N", 0.6667, 0.8333, 0.5067], ["N", 0.5, 0.0, 0.5067], ["N", 0.6667, 0.3333, 0.5067], ["N", 0.8333, 0.6667, 0.5067], ["N", 0.8333, 0.1667, 0.5067], ["Ga", 0.0, 0.5, 0.4667], ["Ga", 0.1667, 0.8333, 0.4667], ["Ga", 0.0, 0.0, 0.4667], ["Ga", 0.1667, 0.3333, 0.4667], ["Ga", 0.3333, 0.6667, 0.4667], ["Ga", 0.3333, 0.1667, 0.4667], ["Ga", 0.5, 0.5, 0.4667], ["Ga", 0.6667, 0.8333, 0.4667], ["Ga", 0.5, 0.0, 0.4667], ["Ga", 0.6667, 0.3333, 0.4667], ["Ga", 0.8333, 0.6667, 0.4667], ["Ga", 0.8333, 0.1667, 0.4667], ["N", 0.1667, 0.6667, 0.4537], ["N", 0.3333, 1.0, 0.4537], ["N", 0.1667, 0.1667, 0.4537], ["N", 0.3333, 0.5, 0.4537], ["N", 0.5, 0.8333, 0.4537], ["N", 0.5, 0.3333, 0.4537], ["N", 0.6667, 0.6667, 0.4537], ["N", 0.8333, 1.0, 0.4537], ["N", 0.6667, 0.1667, 0.4537], ["N", 0.8333, 0.5, 0.4537], ["N", 0.0, 0.8333, 0.4537], ["N", 1.0, 0.3333, 0.4537], ["Ga", 0.1667, 0.6667, 0.4137], ["Ga", 0.3333, 1.0, 0.4137], ["Ga", 0.1667, 0.1667, 0.4137], ["Ga", 0.3333, 0.5, 0.4137], ["Ga", 0.5, 0.8333, 0.4137], ["Ga", 0.5, 0.3333, 0.4137], ["Ga", 0.6667, 0.6667, 0.4137], ["Ga", 0.8333, 1.0, 0.4137], ["Ga", 0.6667, 0.1667, 0.4137], ["Ga", 0.8333, 0.5, 0.4137], ["Ga", 0.0, 0.8333, 0.4137], ["Ga", 1.0, 0.3333, 0.4137], ["N", 0.0, 0.5, 0.4006], ["N", 0.1667, 0.8333, 0.4006], ["N", 0.0, 0.0, 0.4006], ["N", 0.1667, 0.3333, 0.4006], ["N", 0.3333, 0.6667, 0.4006], ["N", 0.3333, 0.1667, 0.4006], ["N", 0.5, 0.5, 0.4006], ["N", 0.6667, 0.8333, 0.4006], ["N", 0.5, 0.0, 0.4006], ["N", 0.6667, 0.3333, 0.4006], ["N", 0.8333, 0.6667, 0.4006], ["N", 0.8333, 0.1667, 0.4006], ["Ga", 0.0, 0.5, 0.3607], ["Ga", 0.1667, 0.8333, 0.3607], ["Ga", 0.0, 0.0, 0.3607], ["Ga", 0.1667, 0.3333, 0.3607], ["Ga", 0.3333, 0.6667, 0.3607], ["Ga", 0.3333, 0.1667, 0.3607], ["Ga", 0.5, 0.5, 0.3607], ["Ga", 0.6667, 0.8333, 0.3607], ["Ga", 0.5, 0.0, 0.3607], ["Ga", 0.6667, 0.3333, 0.3607], ["Ga", 0.8333, 0.6667, 0.3607], ["Ga", 0.8333, 0.1667, 0.3607], ["N", 0.1667, 0.6667, 0.3476], ["N", 0.3333, 1.0, 0.3476], ["N", 0.1667, 0.1667, 0.3476], ["N", 0.3333, 0.5, 0.3476], ["N", 0.5, 0.8333, 0.3476], ["N", 0.5, 0.3333, 0.3476], ["N", 0.6667, 0.6667, 0.3476], ["N", 0.8333, 1.0, 0.3476], ["N", 0.6667, 0.1667, 0.3476], ["N", 0.8333, 0.5, 0.3476], ["N", 0.0, 0.8333, 0.3476], ["N", 1.0, 0.3333, 0.3476], ["H", 0.3333, 1.0, 0.3268], ["H", 0.1667, 0.1667, 0.3268], ["H", 0.3333, 0.5, 0.3268], ["H", 0.5, 0.8333, 0.3268], ["H", 0.6667, 0.6667, 0.3268], ["H", 0.6667, 0.1667, 0.3268], ["H", 0.8333, 0.5, 0.3268], ["H", 0.0, 0.8333, 0.3268], ["H", 1.0, 0.3333, 0.3268], ["Ga", 0.0105, 0.5001, 0.9965], ["Ga", 0.171, 0.8388, 0.9986], ["Ga", 0.9982, 0.9953, 0.9991], ["Ga", 0.1684, 0.3314, 0.9998], ["Ga", 0.3362, 0.6665, 0.0003], ["Ga", 0.3326, 0.1694, 0.0027], ["Ga", 0.5013, 0.5002, 0.0024], ["Ga", 0.6654, 0.8322, 0.0016], ["Ga", 0.4997, 0.9977, 0.0023], ["Ga", 0.6625, 0.33, 0.9978], ["Ga", 0.834, 0.6685, 0.0009], ["Ga", 0.8348, 0.1653, 0.9994], ["N", 0.1694, 0.67, 0.0119], ["N", 0.3354, 0.003, 0.0138], ["N", 0.162, 0.1649, 0.0134], ["N", 0.3314, 0.4973, 0.0136], ["N", 0.5001, 0.831, 0.0142], ["N", 0.5036, 0.3349, 0.0142], ["N", 0.6677, 0.6686, 0.0152], ["N", 0.833, 0.9977, 0.0128], ["N", 0.6682, 0.1665, 0.0124], ["N", 0.8377, 0.4977, 0.0098], ["N", 0.004, 0.8332, 0.0129], ["N", 0.0027, 0.3331, 0.0123], ["Ga", 0.1665, 0.6672, 0.052], ["Ga", 0.3329, 0.9998, 0.0533], ["Ga", 0.1653, 0.1667, 0.0531], ["Ga", 0.3327, 0.4994, 0.0532], ["Ga", 0.4999, 0.8324, 0.0536], ["Ga", 0.5014, 0.3339, 0.0534], ["Ga", 0.667, 0.6673, 0.0539], ["Ga", 0.8336, 0.9998, 0.0527], ["Ga", 0.6673, 0.1673, 0.0525], ["Ga", 0.8343, 0.4992, 0.0514], ["Ga", 0.0011, 0.8337, 0.0526], ["Ga", 0.0007, 0.3339, 0.0523], ["N", 0.0, 0.5, 0.0661], ["N", 0.1667, 0.8333, 0.0661], ["N", 0.0, 0.0, 0.0661], ["N", 0.1667, 0.3333, 0.0661], ["N", 0.3333, 0.6667, 0.0661], ["N", 0.3333, 0.1667, 0.0661], ["N", 0.5, 0.5, 0.0661], ["N", 0.6667, 0.8333, 0.0661], ["N", 0.5, 0.0, 0.0661], ["N", 0.6667, 0.3333, 0.0661], ["N", 0.8333, 0.6667, 0.0661], ["N", 0.8333, 0.1667, 0.0661], ["Ga", 0.0, 0.5, 0.106], ["Ga", 0.1667, 0.8333, 0.106], ["Ga", 0.0, 0.0, 0.106], ["Ga", 0.1667, 0.3333, 0.106], ["Ga", 0.3333, 0.6667, 0.106], ["Ga", 0.3333, 0.1667, 0.106], ["Ga", 0.5, 0.5, 0.106], ["Ga", 0.6667, 0.8333, 0.106], ["Ga", 0.5, 0.0, 0.106], ["Ga", 0.6667, 0.3333, 0.106], ["Ga", 0.8333, 0.6667, 0.106], ["Ga", 0.8333, 0.1667, 0.106], ["N", 0.1667, 0.6667, 0.1191], ["N", 0.3333, 1.0, 0.1191], ["N", 0.1667, 0.1667, 0.1191], ["N", 0.3333, 0.5, 0.1191], ["N", 0.5, 0.8333, 0.1191], ["N", 0.5, 0.3333, 0.1191], ["N", 0.6667, 0.6667, 0.1191], ["N", 0.8333, 1.0, 0.1191], ["N", 0.6667, 0.1667, 0.1191], ["N", 0.8333, 0.5, 0.1191], ["N", 0.0, 0.8333, 0.1191], ["N", 1.0, 0.3333, 0.1191], ["Ga", 0.1667, 0.6667, 0.1591], ["Ga", 0.3333, 1.0, 0.1591], ["Ga", 0.1667, 0.1667, 0.1591], ["Ga", 0.3333, 0.5, 0.1591], ["Ga", 0.5, 0.8333, 0.1591], ["Ga", 0.5, 0.3333, 0.1591], ["Ga", 0.6667, 0.6667, 0.1591], ["Ga", 0.8333, 1.0, 0.1591], ["Ga", 0.6667, 0.1667, 0.1591], ["Ga", 0.8333, 0.5, 0.1591], ["Ga", 0.0, 0.8333, 0.1591], ["Ga", 1.0, 0.3333, 0.1591], ["N", 0.0, 0.5, 0.1721], ["N", 0.1667, 0.8333, 0.1721], ["N", 0.0, 0.0, 0.1721], ["N", 0.1667, 0.3333, 0.1721], ["N", 0.3333, 0.6667, 0.1721], ["N", 0.3333, 0.1667, 0.1721], ["N", 0.5, 0.5, 0.1721], ["N", 0.6667, 0.8333, 0.1721], ["N", 0.5, 0.0, 0.1721], ["N", 0.6667, 0.3333, 0.1721], ["N", 0.8333, 0.6667, 0.1721], ["N", 0.8333, 0.1667, 0.1721], ["Ga", 0.0, 0.5, 0.2121], ["Ga", 0.1667, 0.8333, 0.2121], ["Ga", 0.0, 0.0, 0.2121], ["Ga", 0.1667, 0.3333, 0.2121], ["Ga", 0.3333, 0.6667, 0.2121], ["Ga", 0.3333, 0.1667, 0.2121], ["Ga", 0.5, 0.5, 0.2121], ["Ga", 0.6667, 0.8333, 0.2121], ["Ga", 0.5, 0.0, 0.2121], ["Ga", 0.6667, 0.3333, 0.2121], ["Ga", 0.8333, 0.6667, 0.2121], ["Ga", 0.8333, 0.1667, 0.2121], ["N", 0.1667, 0.6667, 0.2251], ["N", 0.3333, 1.0, 0.2251], ["N", 0.1667, 0.1667, 0.2251], ["N", 0.3333, 0.5, 0.2251], ["N", 0.5, 0.8333, 0.2251], ["N", 0.5, 0.3333, 0.2251], ["N", 0.6667, 0.6667, 0.2251], ["N", 0.8333, 1.0, 0.2251], ["N", 0.6667, 0.1667, 0.2251], ["N", 0.8333, 0.5, 0.2251], ["N", 0.0, 0.8333, 0.2251], ["N", 1.0, 0.3333, 0.2251], ["H", 0.3333, 1.0, 0.246], ["H", 0.1667, 0.1667, 0.246], ["H", 0.3333, 0.5, 0.246], ["H", 0.5, 0.8333, 0.246], ["H", 0.6667, 0.6667, 0.246], ["H", 0.6667, 0.1667, 0.246], ["H", 0.8333, 0.5, 0.246], ["H", 0.0, 0.8333, 0.246], ["H", 1.0, 0.3333, 0.246], ["Ge", 0.5395, 0.7598, 0.6358], ["O", 0.8569, 0.4825, 0.7135], ["Si", 0.2131, 0.5134, 0.9479], ["O", 0.1364, 0.7141, 0.7236], ["O", 0.1574, 0.1551, 0.6593], ["O", 0.9167, 0.7481, 0.7408], ["O", 0.5192, 0.1664, 0.8114], ["O", 0.5252, 0.7352, 0.9139], ["O", 0.6734, 0.6436, 0.9225], ["O", 0.4331, 0.9887, 0.8574], ["O", 0.8912, 0.2825, 0.9116], ["O", 0.172, 0.2854, 0.6104], ["Ge", 0.6467, 0.1577, 0.7928], ["O", 0.1568, 0.1365, 0.9172], ["O", 0.8265, 0.9975, 0.6492], ["Ge", 0.9992, 0.9876, 0.9279], ["Si", 0.5471, 0.8812, 0.692], ["Ge", 0.8109, 0.1219, 0.9299], ["O", 0.7827, 0.8811, 0.7658], ["Ge", 0.5168, 0.8502, 0.9376], ["O", 0.6837, 0.829, 0.6113], ["O", 0.5922, 0.2965, 0.6879], ["O", 0.3819, 0.7159, 0.8667], ["O", 0.2625, 0.4526, 0.6533], ["O", 0.5271, 0.708, 0.7979], ["Ge", 0.5283, 0.255, 0.9331], ["O", 0.504, 0.0162, 0.6085], ["Ge", 0.763, 0.9502, 0.7966], ["O", 0.9832, 0.2649, 0.8449], ["O", 0.1973, 0.875, 0.9616], ["O", 0.5929, 0.0431, 0.6982], ["O", 0.9473, 0.5313, 0.7656], ["Ge", 0.8657, 0.3504, 0.7649], ["Ge", 0.1363, 0.2989, 0.6699], ["O", 0.4006, 0.0792, 0.928], ["O", 0.4243, 0.4215, 0.79], ["Ge", 0.8474, 0.7666, 0.7714], ["O", 0.8366, 0.6998, 0.6118], ["O", 0.0711, 0.4951, 0.9608], ["O", 0.7072, 0.6038, 0.7807], ["Ge", 0.3619, 0.6941, 0.7946], ["O", 0.0286, 0.0384, 0.8419], ["O", 0.9724, 0.5403, 0.6107], ["O", 0.4302, 0.4727, 0.6093], ["Ge", 0.734, 0.4659, 0.6889], ["O", 0.3443, 0.6471, 0.9627], ["O", 0.4287, 0.5, 0.877], ["Ge", 0.7014, 0.724, 0.6817], ["O", 0.6302, 0.9925, 0.7957], ["O", 0.6329, 0.0187, 0.9241], ["O", 0.9747, 0.2804, 0.6625], ["Ge", 0.5345, 0.1668, 0.848], ["O", 0.8697, 0.0172, 0.9149], ["Ge", 0.8873, 0.3495, 0.8393], ["O", 0.9227, 0.467, 0.8719], ["O", 0.175, 0.7622, 0.8614], ["Ge", 0.2815, 0.6996, 0.7325], ["O", 0.2047, 0.8541, 0.6129], ["Si", 0.3373, 0.8187, 0.8522], ["Si", 0.2615, 0.3766, 0.7904], ["Ge", 0.8236, 0.531, 0.6236], ["O", 0.2401, 0.5178, 0.9148], ["O", 0.8596, 0.7968, 0.663], ["O", 0.9799, 0.8374, 0.7966], ["O", 0.6621, 0.8354, 0.7003], ["Ge", 0.8284, 0.3948, 0.9052], ["O", 0.1841, 0.2712, 0.8153], ["O", 0.4656, 0.944, 0.9658], ["Ge", 0.8247, 0.6602, 0.9097], ["O", 0.8281, 0.2923, 0.8011], ["O", 0.671, 0.3987, 0.609], ["O", 0.8075, 0.7054, 0.966], ["O", 0.0076, 0.9872, 0.6113], ["Ge", 0.8394, 0.1586, 0.6414], ["O", 0.4863, 0.2848, 0.8603], ["Ge", 0.5684, 0.5726, 0.8022], ["O", 0.334, 0.7895, 0.8193], ["Si", 0.2945, 0.481, 0.6203], ["O", 0.0152, 0.0072, 0.9626], ["O", 0.6803, 0.5824, 0.7007], ["O", 0.7159, 0.2268, 0.8507], ["O", 0.5766, 0.6512, 0.6553], ["O", 0.3864, 0.6718, 0.6177], ["O", 0.1467, 0.2804, 0.7049], ["Ge", 0.8485, 0.865, 0.6309], ["O", 0.3505, 0.7714, 0.7643], ["Ge", 0.0079, 0.6355, 0.8522], ["O", 0.4015, 0.0543, 0.6584], ["O", 0.6844, 0.2321, 0.7596], ["Ge", 0.9646, 0.6226, 0.7349], ["O", 0.3514, 0.8252, 0.9239], ["O", 0.1928, 0.2957, 0.762], ["O", 0.635, 0.8079, 0.9618], ["Ge", 0.9331, 0.8666, 0.8296], ["O", 0.6424, 0.3058, 0.9606], ["O", 0.9565, 0.2974, 0.7438], ["Si", 0.028, 0.1702, 0.8265], ["O", 0.8951, 0.5573, 0.9215], ["O", 0.764, 0.8443, 0.8238], ["Ge", 0.3902, 0.6174, 0.894], ["Ge", 0.1653, 0.1396, 0.6245], ["O", 0.8749, 0.1944, 0.6076], ["O", 0.241, 0.5134, 0.794], ["Ge", 0.2763, 0.257, 0.9403], ["Ge", 0.5616, 0.4687, 0.8665], ["O", 0.3369, 0.1977, 0.9664], ["O", 0.8586, 0.1688, 0.9631], ["O", 0.9659, 0.8326, 0.9101], ["O", 0.4364, 0.3417, 0.9222], ["O", 0.6148, 0.5446, 0.8339], ["Si", 0.6557, 0.6677, 0.9542], ["O", 0.922, 0.1073, 0.8005], ["O", 0.9296, 0.7396, 0.8509], ["O", 0.5235, 0.8707, 0.6587], ["O", 0.9805, 0.5233, 0.8246], ["O", 0.1877, 0.4954, 0.5984], ["Ge", 0.5721, 0.1436, 0.6728], ["Ge", 0.1308, 0.3513, 0.7352], ["O", 0.311, 0.1315, 0.611], ["O", 0.4012, 0.7821, 0.7069], ["O", 0.2112, 0.3618, 0.9582], ["O", 0.6467, 0.2942, 0.9051], ["O", 0.2432, 0.5283, 0.731], ["Si", 0.3384, 0.9334, 0.9444], ["Ge", 0.3574, 0.9975, 0.6246], ["O", 0.7311, 0.5505, 0.8806], ["O", 0.8274, 0.5262, 0.6589], ["O", 0.5253, 0.529, 0.9659], ["O", 0.7048, 0.1924, 0.6492]]}, "definitions": "The barrier for holes is the channel's valence edge less the insulator's, and that for electrons is the insulator's conduction edge less the channel's. By our own rule, the glass's valence edge passes over one filled level for every 20 anions, which in oxides usually puts it 0.2 to 0.7 eV under the highest, and with nitrogen can put it further. Its conduction edge passes over up to as many empty levels that are spread over fewer than ten atoms.", "run_times": ["r²SCAN and HSE06 on the channel's crystal (4 atoms): 11 s on 16 vCPUs (Intel Xeon).", "melt, quench and vibrations of the glass with PET-MAD, 6 runs (120 atoms): 2,340 to 3,196 s each on 4 vCPUs (AMD EPYC).", "r²SCAN relaxation of the glass in the DFT code, 6 runs (120 atoms): 107 to 389 s each on 16 vCPUs (AMD EPYC, Intel Xeon).", "levels of the glass in the DFT code, once with HSE06 and twice with dielectric-dependent PBE0, 6 runs (120 atoms): 426 to 855 s each on 16 vCPUs (AMD EPYC, Intel Xeon).", "melt and quench of the insulator on the channel with PET-MAD, 10 runs (297 atoms): 1,102 to 2,751 s each on 16 vCPUs (AMD EPYC).", "r²SCAN relaxation of the stack in the DFT code, 10 runs (387 atoms): 268 to 694 s each on 16 vCPUs (AMD EPYC, Intel Xeon)."]}